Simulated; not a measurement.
{"formula": "Pd8InBi2", "space_group": "Immm", "property": "Bader charges", "method": {"name": "r²SCAN, with Bader's analysis of the density", "program": "our DFT code", "known_error": "In our tests on over 100 crystals, our DFT code's and VASP's mean charges of an element differed by 0.01 e in the median, and by about 0.3 e at most, in perchlorates, where our DFT code's match a calculation with all the electrons."}, "notes": ["A Bader charge is not an oxidation state: in a salt it's usually smaller, and in an alloy it also counts how the atoms share the space.", "Our own script averages the atoms' charges, and gives any maximum of the density on a bond between two like atoms of a non-metal or metalloid to those atoms.", "Electrons between the atoms, as in an electride, count as an atom's unless the density has a maximum there.", "The values leave out spin–orbit coupling."], "values": {"mean_charges_e": {"Pd": -0.25, "In": 0.83, "Bi": 0.59}, "mean_basin_volumes_Å3": {"Pd": 17.3, "In": 14.7, "Bi": 21.0}}, "structure": {"cell": {"a": 4.016, "b": 7.922, "c": 12.241}, "sites": [["Pd", "4g", 0, 0.2472, 0], ["Pd", "4i", 0, 0, 0.1648], ["Pd", "8l", 0, 0.249, 0.3356], ["In", "2b", 0, 0.5, 0.5], ["Bi", "4j", 0.5, 0, 0.3418]], "relaxed_in": "r²SCAN", "starting_structure": "a calculated one from the Alexandria database"}, "ground_state": {"method": "r²SCAN", "program": "our DFT code", "energy_above_hull_meV_per_atom": 25, "magnetic_order": "none"}, "run_times": {"this_property": ["Our DFT code, r²SCAN single point with Bader charges (11 atoms, 432 k-points): 42 s on 4 vCPUs (AMD EPYC)."]}}